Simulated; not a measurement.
{"formula": "TlHgRu2O8", "space_group": "C2/m", "property": "effective masses", "method": {"name": "r²SCAN without spin–orbit coupling or phonons, as the bare bands' conductivity masses, averaged over each edge's carriers at 300 K", "program": "The DFT code and BoltzTraP2 26.3.1", "known_error": "We have no test on magnets, whose masses depend strongly on the functional."}, "notes": ["A carrier's mass is the harmonic mean over directions.", "The distance to the next band is the least at one k-point, among the states within 0.1 eV of the edge.", "Spin–orbit coupling on its heavy atoms can change the masses markedly.", "The moments are held in their order, which a real crystal may have lost at 300 K. Another order, even of nearly the same energy, can halve or double a heavy mass.", "The remaining notes are on the crystal's structure and ground state.", "The magnetic orders were compared without spin–orbit coupling, which is strong on Ru, and can change which is lowest.", "r²SCAN can choose the wrong magnetic order, or give one to a crystal that really has none."], "caution": "Some of these results are doubtful; see the notes after them.", "structure": {"cell": {"a": 9.924, "b": 6.149, "c": 7.618, "beta": 124.83}, "sites": [["Tl", "2a", 0, 0, 0], ["Hg", "2d", 0, 0.5, 0.5], ["Ru", "4i", 0.2478, 0, 0.6981], ["O", "4i", 0.1221, 0, 0.4201], ["O", "4i", 0.4479, 0, 0.7626], ["O", "8j", 0.2058, 0.2424, 0.7744]], "relaxed_in": "r²SCAN", "starting_structure": "a calculated one from the Alexandria database"}, "values": {"electron_mass_mₑ": 2.7, "electron_masses_by_direction_mₑ": {"at 9° from the normal to the bc plane": 1.7, "along b": 2.0, "at 9° from c": 25}, "electron_density_of_states_mass_mₑ": 3.6, "effective_density_of_conduction_states_at_300_K_per_cm3": 1.7e+20, "distance_to_the_next_conduction_band_of_its_spin_eV": 0.13, "hole_mass_mₑ": 2.1, "hole_masses_by_direction_mₑ": {"at 11° from a": 1.3, "along b": 2.1, "at 11° from the normal to the ab plane": 6.7}, "hole_density_of_states_mass_mₑ": 3.4, "effective_density_of_valence_states_at_300_K_per_cm3": 1.6e+20, "distance_to_the_next_valence_band_of_its_spin_eV": 0.27}, "ground_state": {"method": "r²SCAN", "program": "dft", "energy_above_hull_meV_per_atom": 133, "magnetic_order": "antiferromagnetic"}, "notes_on_the_results": {"notes": ["The gap of these bands, 0.12 eV, is well under HSE06's, 0.37, but HSE06 can overstate the gaps of such compounds, so either may be the nearer.", "The real crystal may be a metal, without these band edges.", "The magnetic cell is twice as large as the crystal's primitive cell. That folds the bands, so the next band can be the same one, brought from another wavevector.", "The remaining notes are on the crystal's structure and ground state.", "The crystal's relaxation moved far from the starting structure.", "Without a U, the gap in r²SCAN of a compound with moments on an open d shell can be several times too narrow."]}, "run_times": {"this_property": ["r²SCAN single point with band energies, 6 runs (24 atoms, 100 k-points, spin-polarised): from 21 s (bands at 1 k-point) to 1.8 min (bands at 320 k-points) on 16 vCPUs (Intel Xeon), summing to 6.8 min.", "BoltzTraP2, band interpolation and Boltzmann transport (24 atoms, 12 bands, 586 irreducible k-points): 9 s on 4 vCPUs (Intel Xeon).", "Together these used 1.8 vCPU-hours."]}}